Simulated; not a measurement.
{"material": "amorphous Zr₂Al₂O₇", "defect": "Ce in place of Zr", "method": "These results are calculated by density functional theory, in the hybrid HSE06 unless a key names another functional. The film is modelled by 6 periodic cells, with no surface, which were chosen from 8 for a low energy and a wide gap. First the learned potential PET-MAD-S 1.6 quenched them from the melt at about 60 K/ps, with springs to keep hot anions from pairing. r²SCAN then aged each by keeping whichever of over 100 local disturbances lowered it, and r²SCAN+rVV10 relaxed it to zero stress. Plain r²SCAN then relaxed its atoms once more. Each site is a random Zr atom of a cell. The film only relaxes about the defect, and isn't melted or annealed with it, so an impurity that was there during growth may be bonded otherwise. Our plane-wave PAW DFT code relaxed each charge at fixed volume and spin, first in r²SCAN (500 eV) from distorted starts and from the neighbouring charges' structures, and then in HSE06 (450 eV) from the best of those, at Γ. Spin–orbit coupling and zero-point motion are left out. Charged cells have Kumagai and Oba's correction, and vertical levels that of Gake et al., both in our own code, with the film's dielectric constants from perturbation theory in r²SCAN, at Γ in one to three of its cells.", "known_error": "In our tests, mostly on vacancies, H and main-group guests in oxides and nitrides, a site's thermodynamic level in HSE06 moved by 0.05 eV in VASP at the same structures (root mean square), by 0.2 in a cell four times as large, and by 0.2 with 60% more starts, which moved a mean of six sites by 0.1. Most hardly moved, and a few by 1 eV or more. Those starts moved HSE06's vertical levels by 0.4 eV, and formation energies in both HSE06 and r²SCAN by 0.2, apart from two sites in Si₃N₄. Where we compared them, HSE06's gaps of such cells lay from about 1.5 eV under measured ones (SiO₂ and AlN) to about 1 over (Nb₂O₅), so whether a level near an edge is in a real film's gap isn't settled.", "check_against_measurements": "In HSE06, eleven vertical levels in amorphous oxides were 0.9 eV from measured absorption, photoemission and detrapping energies (root mean square), which misses our bar of 0.6, though an absorption also has the attraction that these leave out. The error in a change was 1.2 eV, against 2.1 for predicting none. HSE06's thermodynamic levels in two silicate glasses failed against redox potentials in melts: under 80% of pairs were in order, and changes were worse than predicting none. A melt compensates each charge and these cells don't, and the errors follow the defect's charge, by about 1 eV for each unit.", "definitions": "A level is the Fermi level at which two relaxed charges are equal in energy, whatever barrier lies between them. A vertical level keeps the atoms of its first charge, and has no attraction between electron and hole. Each method's edges are its own highest filled and lowest empty levels of the same cell with nothing added. They can be tail states, and they and the film's own traps can lie on the miscoordinated atoms that a fast quench leaves. U is the level at which a charge gains an electron less that at which it loses one. It is given only at sites where every carrier is on or beside the defect, and the spin on the Ce changes in both steps with no bond between anions made or broken, so its mean needn't be the difference of the mean levels. A carrier counts as spread if under about half of it lies in a sphere of 15 atoms' volume. So small a cell can't hold a shallow, hydrogen-like state. A state with no unpaired electron is spin-restricted. Each method has its own state of each charge, which is the lowest that it found, except that one with a spread carrier has to be 0.7 eV lower to count, and one with a carrier trapped elsewhere 0.5 eV. Charges that weren't tried can be lower, as the film itself can trap further carriers. A bond is any contact within 0.45 Å of the covalent radii's sum that no third atom bridges at over 80°. Formation energies have the Fermi level at the method's own valence edge, and exchange atoms with fcc Ce and ω-Zr. They leave out what the glass itself gained, where undoing the defect shows a gain. If the Ce held all the change, its formal valence would be the charge plus 4. An atom's spin or share is that in its Voronoi cell.", "charges_tried": ["+1", "0", "−1"], "site": "2 of 6", "place_angstrom": [8.42, 7.77, 2.87], "bonds_of_the_Zr_that_was_there_in_r2scan": "O at 2.00, O at 2.06, O at 2.13, O at 2.15, O at 2.17, O at 2.21, O at 2.24 Å", "the_host_cells_atoms_by_number_of_bonds_in_r2scan": {"Al": {"4": 7, "5": 10, "6": 3}, "O": {"2": 1, "3": 44, "4": 24, "5": 1}, "Zr": {"5": 1, "6": 4, "7": 10, "8": 5}}, "structure_before_relaxing_made_from_the_r2scan_host": {"lattice_angstrom": [[10.906, -0.056, -0.169], [-0.057, 10.584, 0.031], [-0.17, 0.031, 10.558]], "positions_angstrom": {"Al1": [3.55, 3.93, 9.39], "Al2": [6.1, 5.06, 1.66], "Al3": [6.37, 8.73, 8.16], "Al4": [2.34, 6.41, 5.36], "Al5": [7.37, 2.56, -0.12], "Al6": [3.26, 8.27, 7.89], "Al7": [9.19, 10.02, 7.3], "Al8": [7.34, 7.09, 10.39], "Al9": [6.21, 3.18, 7.43], "Al10": [3.85, 9.82, 2.45], "Al11": [1.69, 1.82, 9.35], "Al12": [5.55, 7.2, 3.31], "Al13": [10.15, 10.46, 10.35], "Al14": [8.52, 5.2, 7.94], "Al15": [10.39, 1.71, 5.35], "Al16": [9.75, 10.48, 2.83], "Al17": [2.32, 9.44, 0.17], "Al18": [3.51, 9.02, 5.2], "Al19": [0.51, 7.87, 9.12], "Al20": [1.7, 11.08, 6.83], "O21": [8.63, 7.05, 11.61], "O22": [9.28, 9.27, 5.56], "O23": [7.06, 4.76, 7.01], "O24": [3.32, 0.02, 4.25], "O25": [10.43, 8.75, 7.73], "O26": [4.67, 5.93, 2.3], "O27": [8.99, 6.41, 6.73], "O28": [6.18, 1.02, -0.25], "O29": [7.41, 1.8, 1.68], "O30": [6.36, 7.21, 7.3], "O31": [5.49, 0.22, 2.3], "O32": [6.04, 6.27, 0.26], "O33": [1.94, 3.55, 8.69], "O34": [9.99, 4.17, 8.03], "O35": [9.24, 3.93, 2.27], "O36": [2.39, 9.46, 6.8], "O37": [4.09, 9.04, 0.71], "O38": [6.7, 1.2, 4.71], "O39": [6.93, 7.88, 4.49], "O40": [4.21, 8.38, 3.57], "O41": [0.64, 4.02, 0.69], "O42": [9.15, 10.62, 1.08], "O43": [0.5, 9.16, -0.08], "O44": [4.7, 9.33, 8.39], "O45": [0.96, 0.86, 5.25], "O46": [6.14, 3.69, 0.49], "O47": [4.06, 6.75, 8.67], "O48": [0.84, 3.34, 3.15], "O49": [7.54, 2.78, 8.6], "O50": [1.65, 8.02, 4.74], "O51": [10.92, 3.38, 5.59], "O52": [9.26, 1.2, 6.61], "O53": [9.32, 6.59, 4.29], "O54": [0.67, 1.4, 7.9], "O55": [0.88, 6.72, 7.64], "O56": [3.35, 5.02, 0.09], "O57": [2.49, 0.24, 9.57], "O58": [-0.05, 6.53, 10.08], "O59": [3.41, 3.38, 2.35], "O60": [6.54, 8.3, 1.95], "O61": [11.32, 0.77, 2.28], "O62": [11.07, 1.51, 10.19], "O63": [7.11, 5.95, 2.95], "O64": [2.27, 8.2, 9.41], "O65": [4.89, 4.11, 8.3], "O66": [5.38, 5.88, 4.95], "O67": [2.07, 9.42, 2.02], "O68": [2.35, 6.92, 1.37], "O69": [2.64, 5.55, 3.83], "O70": [3.66, 2.33, 10.12], "O71": [8.97, 2.99, 10.47], "O72": [9.2, 0.17, 8.93], "O73": [9.46, 1.5, 3.8], "O74": [3.62, 7.45, 6.23], "O75": [7.02, 8.71, 9.83], "O76": [3.27, 2.56, 4.76], "O77": [5.43, 3.31, 5.74], "O78": [3.28, 1.29, 7.22], "O79": [8.42, 4.11, 4.71], "O80": [0.2, 5.95, 2.46], "O81": [8.19, 5.76, 9.53], "O82": [10.3, 8.76, 2.85], "O83": [5.84, 3.52, 2.98], "O84": [8.05, 9.89, 3.18], "O85": [5.15, 9.82, 5.7], "O86": [5.7, 1.45, 7.48], "O87": [7.44, 9.72, 7.21], "O88": [2.92, 5.02, 6.4], "O89": [0.59, 5.84, 5.43], "O90": [3.26, 0.96, 1.84], "Zr91": [4.24, 4.26, 4.19], "Zr92": [4.08, 6.97, 0.2], "Zr93": [4.92, 5.83, 7.11], "Zr94": [7.63, 2.58, 3.56], "Zr95": [2.12, 1.52, 3.42], "Zr96": [1.18, 7.86, 2.78], "Zr97": [10.49, 2.47, 1.46], "Zr98": [7.51, 5.91, 5.24], "Zr99": [4.69, 1.32, 5.65], "Zr100": [6.97, 10.15, 1.22], "Zr101": [7.13, 9.82, 5.18], "Zr102": [10.48, 7.59, 5.98], "Zr103": [9.57, 2.16, 8.51], "Zr104": [4.47, 0.68, 8.89], "Zr105": [0.96, 4.65, 7.22], "Zr106": [4.93, 2.12, 1.46], "Zr107": [10.36, 4.63, 3.93], "Zr108": [2.13, 4.92, 1.82], "Zr109": [9.77, 5.38, 10.95], "Ce110": [8.42, 7.77, 2.87]}}, "gap_in_hse06_ev": 5.45, "gap_in_r2scan_ev": 4.21, "levels": [{"charges": "+1/0", "above_valence_edge_in_hse06_ev": 0.92, "below_conduction_edge_in_hse06_ev": 4.53, "above_valence_edge_in_r2scan_ev": 0.23, "notes_on_hse06": ["Here a carrier lies mainly on the film's atoms beyond the defect's first neighbours at charge +1, in a trap that the film has anyway or that the defect made."]}, {"charges": "0/−1", "above_valence_edge_in_hse06_ev": 3.37, "below_conduction_edge_in_hse06_ev": 2.07, "above_valence_edge_in_r2scan_ev": 2.86}], "vertical_levels": [{"from_charge": "0", "to_charge": "−1", "above_valence_edge_in_hse06_ev": 4.5, "below_conduction_edge_in_hse06_ev": 0.95}, {"from_charge": "−1", "to_charge": "0", "above_valence_edge_in_hse06_ev": 2.23, "below_conduction_edge_in_hse06_ev": 3.21}], "states_in_hse06": [{"charge": "+1", "unpaired_electrons": 1, "carriers": "some trapped elsewhere in the film", "lowest_of_the_charges_tried_at_fermi_levels": "below 0.92 eV", "formation_energy_in_r2scan_ev": 1.14, "correction_included_in_hse06_ev": 0.18, "bonds_of_the_added_Ce": "O at 2.06, O at 2.17, O at 2.27, O at 2.29, O at 2.31, O at 2.33, O at 2.46, O at 3.12 Å", "atoms_with_most_spin": [{"atom": "O37", "spin": 0.49, "from_the_added_atom_angstrom": 5.2, "bonds": "Al at 1.91, Al at 1.95, Zr at 2.22 Å"}, {"atom": "O67", "spin": 0.48, "from_the_added_atom_angstrom": 4.9, "bonds": "Al at 1.85, Al at 1.92, Zr at 2.07 Å"}], "other_minima": [{"uncorrected_energy_over_this_in_hse06_ev": 0.14, "unpaired_electrons": 1}], "unpaired_electrons_tried_in_either_method": [1], "starts": {"HSE06": 3, "r²SCAN": 12}, "largest_force_ev_per_angstrom": 0.021, "relaxed_positions_of_atoms_that_moved_over_0.15_angstrom": {"Al3": [6.36, 8.9, 8.38], "Al8": [7.2, 7.01, 9.99], "Al10": [3.88, 9.93, 2.56], "Al14": [8.49, 5.07, 7.88], "O21": [8.49, 6.97, 11.36], "O30": [6.41, 7.16, 8.17], "O37": [3.92, 9.03, 0.84], "O44": [4.66, 9.38, 8.53], "O47": [3.9, 6.71, 8.71], "O75": [7.02, 8.87, 10.03], "O81": [8.16, 5.56, 9.48], "O82": [10.51, 8.83, 2.86], "Zr93": [4.98, 5.91, 7.23], "Zr96": [1.26, 7.75, 2.87], "Zr98": [7.5, 5.76, 5.12], "Ce110": [8.53, 7.7, 2.71]}}, {"charge": "0", "unpaired_electrons": 0, "lowest_of_the_charges_tried_at_fermi_levels": "above 0.92 eV and below 3.37 eV", "formation_energy_in_r2scan_ev": 1.37, "bonds_of_the_added_Ce": "O at 2.07, O at 2.18, O at 2.24, O at 2.25, O at 2.33, O at 2.34, O at 2.45, O at 3.13 Å", "unpaired_electrons_tried_in_either_method": [0], "starts": {"HSE06": 2, "r²SCAN": 9}, "largest_force_ev_per_angstrom": 0.042, "relaxed_positions_of_atoms_that_moved_over_0.15_angstrom": {"Al3": [6.37, 8.88, 8.35], "Al8": [7.22, 7.01, 9.98], "Al14": [8.49, 5.04, 7.89], "O21": [8.51, 7.0, 11.35], "O30": [6.45, 7.14, 8.14], "O75": [7.01, 8.85, 10.0], "O81": [8.19, 5.56, 9.49], "O82": [10.45, 8.85, 2.93], "Zr98": [7.51, 5.74, 5.11], "Zr102": [10.39, 7.48, 6.04], "Ce110": [8.52, 7.71, 2.72]}}, {"charge": "−1", "unpaired_electrons": 1, "carriers": "on or beside the defect", "lowest_of_the_charges_tried_at_fermi_levels": "above 3.37 eV", "formation_energy_in_r2scan_ev": 4.23, "correction_included_in_hse06_ev": 0.04, "bonds_of_the_added_Ce": "O at 2.16, O at 2.25, O at 2.32, O at 2.38, O at 2.46, O at 2.46, O at 2.58, O at 3.07, O at 3.13 Å", "atoms_with_most_spin": [{"atom": "Ce110", "spin": 0.95}], "unpaired_electrons_tried_in_either_method": [1], "starts": {"HSE06": 1, "r²SCAN": 9}, "largest_force_ev_per_angstrom": 0.028, "relaxed_positions_of_atoms_that_moved_over_0.15_angstrom": {"Al2": [6.13, 5.22, 1.52], "Al3": [6.36, 8.89, 8.32], "Al8": [7.27, 7.02, 9.9], "Al14": [8.5, 5.01, 7.83], "O21": [8.55, 6.99, 11.2], "O29": [7.56, 1.78, 1.64], "O30": [6.47, 7.15, 8.07], "O35": [9.39, 4.06, 2.15], "O38": [6.7, 1.12, 4.83], "O42": [9.17, 10.39, 1.11], "O50": [1.84, 8.02, 4.77], "O53": [9.35, 6.43, 4.34], "O60": [6.42, 8.38, 2.01], "O75": [7.01, 8.87, 9.96], "O79": [8.42, 3.96, 4.59], "O81": [8.16, 5.51, 9.42], "O82": [10.55, 8.94, 3.06], "O83": [5.8, 3.27, 3.1], "O84": [8.04, 10.05, 3.24], "Zr94": [7.6, 2.35, 3.57], "Zr98": [7.51, 5.72, 5.05], "Zr102": [10.38, 7.47, 6.01], "Ce110": [8.61, 7.72, 2.66]}}]}